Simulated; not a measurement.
{"material": "amorphous SiO₂/largely crystalline HfO₂ with an oxide layer of 50% Bi and 50% Zr", "family": "dipole layers between amorphous silica and largely crystalline hafnia", "design": {"dopant": "Bi", "codopant": "Zr", "share": 50}, "added_cations_1e14_per_cm2": {"Bi": 3.63, "Zr": 3.63}, "method": "Learned potentials made this structure. NEP89 quenched the two films, and PET-MAD relaxed them, and then, with every mass set to 25 u, melted the middle of the stack at 5000 K, held it at 3200 K for 4.5 ps, cooled it to 1400 K in 9 ps and then to 100 K, and relaxed it. r²SCAN at 500 eV (PAW, Γ point, dipole correction) then relaxed it for up to 12 steps, towards 0.12 eV/Å. Atoms tagged 0 stayed where the potentials put them, and those tagged 2 moved as one body. The undoped stacks' and crystalline oxides' values were calculated beforehand in the DFT code, with the same PAW files. A threshold shift is the vacuum step of a blank, which is the same stack with a layer of HfO₂, less this stack's.", "check_against_measurements": "This method missed its check: for six elements, differences between mean shifts were 0.32 V off, where 0.25 was allowed and predicting no change gives 0.44. That supports a large change's direction, and not its size. The other quantities are unchecked. No measured shift was compared for Bi. No measured shift was compared for Zr.", "limits": "There is no silicon channel, gate metal or fixed charge, and the layer was put at the interface by hand. The potentials have no explicit long-range electrostatics. PET-MAD's energies favour large dipoles more than r²SCAN's do, so it probably exaggerates differences between layers. The slab's free faces can set its gap. The melt's height is fixed by an assumed volume for each oxide, which the added thickness mostly repeats.", "note": "This is one small glass. Its step scatters from glass to glass by 0.6 to 1.2 V, depending on the layer, so only the mean of many is a prediction. A state's shares are as the DFT code divides it among the atoms, and another division would give other shares.", "zero_of_the_shifts": "The blank only adds HfO₂ to HfO₂, which should shift nothing, yet its vacuum step lies 0.26 ± 0.05 V from that of the stack with no layer, for an unknown cause. So the zero of these shifts is unsure by about that much, and those from the blank were mostly more negative than the measured ones.", "threshold_shift_of_all_cells_V": {"mean": -0.333, "standard_error": 0.068, "cells": 127, "mean_from_the_stack_with_no_layer": -0.069}, "r2SCAN": {"vacuum_step_hafnia_less_silica_eV": -1.673, "slab_gap_eV": 4.159, "highest_filled_state_shares": {"O": 0.93, "Si": 0.01, "Hf": 0.02, "Zr": 0.01, "Bi": 0.04}, "lowest_empty_state_shares": {"O": 0.42, "Si": 0.0, "Hf": 0.38, "Zr": 0.05, "Bi": 0.15}, "threshold_shift_V": 0.698, "largest_force_left_eV_per_angstrom": 0.243, "dopants": {"Bi": {"effective_coordination_number": 3.8, "oxygen_bond_angstrom": 2.212, "share_of_its_oxygens_on_Si": 0.35, "share_of_its_oxygens_on_Hf": 0.59}, "Zr": {"effective_coordination_number": 5.48, "oxygen_bond_angstrom": 2.094, "share_of_its_oxygens_on_Si": 0.4, "share_of_its_oxygens_on_Hf": 0.55}}, "Si_O_Si_bridges": 41, "oxygens_on_one_Si": 14, "O_O_bonds": 0}, "structure_from_the_learned_potentials": {"cell_angstrom": [10.5, 10.5, 30.0], "elements": "O O O O O O Si O Si Si Si O O O O O Si Si Si O O O O O O Si Si Si O O O Si O O O O Si O O O O Si O O O O Si Si O O Si Si O O Si O O O O O Si Si Si Si O O O Si O O O Si O O Hf O O Hf O Hf O O O Hf O Hf O O O O Hf O Hf Hf Hf Hf O O O O O O Hf O O O Hf O Hf O O O O Hf O O Hf Hf O O O Hf O O Hf O Hf O O O Hf Hf O O O Hf Hf O O O O Hf O O O Zr O O Bi O Zr O O O Zr Bi O Bi O O O Bi O O Zr O", "tags": "1011100110110100010100100110001000010111100100001000111100111110010101012111221222212211122121112112112221111211222212122112211221112212211122211111111111111111111111", "positions_angstrom": [[7.846, 2.529, 10.191], [5.072, 6.774, 6.766], [5.45, 3.874, 10.165], [7.429, 4.498, 11.706], [2.129, 0.17, 12.857], [7.881, 7.636, 6.428], [1.552, 8.604, 6.771], [7.433, 10.434, 9.696], [4.231, 5.004, 10.038], [4.148, 9.952, 6.603], [9.752, 1.652, 14.786], [5.5, 8.914, 10.589], [2.979, 3.093, 6.673], [2.208, 4.353, 13.759], [3.766, 5.393, 8.495], [9.77, 1.144, 8.86], [4.413, 2.364, 6.904], [7.029, 2.086, 13.761], [8.202, 1.289, 9.264], [3.048, 4.488, 11.04], [1.189, 4.68, 8.255], [5.832, 3.13, 6.596], [9.917, 4.624, 12.883], [2.469, 7.542, 7.635], [9.342, 5.638, 5.707], [1.321, 8.224, 10.815], [3.521, 0.788, 12.241], [9.357, 4.074, 6.154], [6.7, 7.83, 8.62], [0.802, 9.751, 7.634], [1.114, 6.825, 9.967], [0.252, 5.694, 9.116], [4.373, 0.968, 6.056], [9.897, 6.681, 8.115], [2.63, 5.498, 6.172], [8.188, 8.366, 10.744], [3.447, 0.871, 9.057], [9.111, 6.293, 18.482], [0.82, 9.649, 10.105], [6.355, 2.22, 12.271], [0.405, 8.154, 12.157], [7.42, 2.819, 6.876], [1.883, 1.278, 8.874], [4.741, 4.623, 13.003], [0.444, 3.66, 6.066], [4.423, 2.023, 8.493], [1.805, 4.212, 6.798], [0.62, 0.262, 8.874], [6.871, 3.426, 14.652], [3.784, 10.035, 8.196], [9.432, 7.019, 6.575], [6.34, 7.835, 7.042], [4.718, 10.413, 12.847], [9.683, 5.127, 10.263], [6.946, 8.888, 9.865], [2.946, 8.242, 11.15], [8.34, 2.939, 5.468], [7.462, 1.465, 7.809], [4.866, 6.38, 10.642], [3.643, 0.652, 10.629], [3.282, 3.973, 12.63], [8.976, 5.151, 11.734], [4.509, 7.852, 11.298], [3.541, 6.37, 7.221], [8.438, 3.956, 7.552], [8.782, 4.41, 16.148], [2.795, 9.296, 5.898], [6.653, 3.221, 11.038], [5.598, 9.187, 6.478], [2.096, 9.178, 15.179], [0.24, 7.899, 6.032], [1.747, 0.066, 14.438], [7.816, 3.078, 22.514], [8.494, 2.799, 18.5], [2.994, 6.602, 20.313], [0.964, 2.912, 17.598], [7.815, 10.079, 22.514], [3.977, 1.324, 23.011], [4.137, 8.552, 17.138], [1.312, 6.573, 24.106], [7.86, 1.326, 24.471], [10.344, 6.575, 22.712], [10.343, 3.075, 22.714], [7.886, 3.168, 20.397], [2.607, 4.824, 24.482], [1.312, 3.073, 24.107], [6.426, 4.649, 17.437], [3.129, 0.039, 18.489], [9.185, 6.752, 15.21], [7.859, 4.826, 24.469], [6.567, 3.073, 24.101], [4.568, 6.434, 19.009], [9.229, 4.824, 22.998], [2.312, 3.256, 20.277], [5.25, 4.486, 19.106], [7.852, 9.847, 20.321], [0.166, 1.324, 24.527], [1.521, 5.112, 19.684], [0.92, 1.801, 20.061], [5.42, 1.323, 24.532], [1.082, 5.361, 16.347], [5.116, 7.585, 12.801], [1.313, 10.073, 24.107], [0.165, 4.825, 24.528], [2.566, 6.577, 22.525], [6.407, 6.29, 14.973], [0.582, 6.188, 18.069], [9.17, 4.742, 20.916], [4.75, 1.268, 18.928], [10.342, 10.074, 22.715], [8.642, 1.282, 20.839], [3.544, 1.336, 20.801], [5.09, 10.074, 22.719], [6.566, 6.573, 24.1], [2.607, 1.327, 24.483], [5.419, 8.323, 24.532], [2.217, 9.088, 17.183], [9.23, 1.324, 22.999], [5.996, 10.194, 19.299], [2.564, 3.078, 22.523], [7.817, 6.578, 22.514], [8.232, 6.53, 20.342], [3.841, 4.742, 20.87], [2.607, 8.326, 24.48], [3.979, 8.324, 23.009], [9.177, 8.337, 20.889], [7.687, 6.149, 16.459], [5.419, 4.824, 24.532], [7.859, 8.325, 24.468], [6.457, 0.964, 14.761], [5.498, 8.264, 18.529], [6.176, 5.893, 13.137], [0.165, 8.323, 24.529], [5.09, 3.074, 22.719], [0.407, 7.963, 17.092], [6.566, 10.073, 24.101], [9.23, 8.324, 22.998], [5.668, 1.907, 17.31], [5.983, 2.656, 19.924], [6.812, 7.963, 20.131], [5.091, 6.573, 22.717], [3.977, 4.823, 23.01], [2.564, 10.08, 22.524], [6.793, 5.061, 20.203], [8.975, 1.494, 16.237], [8.934, 8.348, 12.532], [0.086, 0.265, 14.502], [3.507, 2.365, 12.58], [2.306, 3.207, 15.868], [3.663, 8.411, 20.853], [10.239, 1.655, 18.33], [8.253, 6.476, 12.476], [8.887, 10.18, 18.669], [0.625, 0.011, 17.406], [7.272, 2.856, 16.629], [5.655, 9.521, 14.457], [0.266, 2.909, 14.913], [9.36, 9.37, 16.737], [2.527, 1.185, 15.301], [8.658, 1.819, 13.592], [7.608, 9.156, 13.67], [2.059, 10.216, 20.385], [3.631, 3.153, 18.776], [1.976, 7.561, 18.847], [10.212, 5.026, 14.867], [7.002, 7.865, 17.333]]}, "structure_after_r2SCAN": {"cell_angstrom": [10.5, 10.5, 30.0], "elements": "O O O O O O Si O Si Si Si O O O O O Si Si Si O O O O O O Si Si Si O O O Si O O O O Si O O O O Si O O O O Si Si O O Si Si O O Si O O O O O Si Si Si Si O O O Si O O O Si O O Hf O O Hf O Hf O O O Hf O Hf O O O O Hf O Hf Hf Hf Hf O O O O O O Hf O O O Hf O Hf O O O O Hf O O Hf Hf O O O Hf O O Hf O Hf O O O Hf Hf O O O Hf Hf O O O O Hf O O O Zr O O Bi O Zr O O O Zr Bi O Bi O O O Bi O O Zr O", "tags": "1011100110110100010100100110001000010111100100001000111100111110010101012111221222212211122121112112112221111211222212122112211221112212211122211111111111111111111111", "positions_angstrom": [[7.85, 2.557, 10.137], [5.072, 6.774, 6.766], [5.391, 3.852, 10.072], [7.335, 4.492, 11.561], [2.117, 0.313, 12.672], [7.881, 7.636, 6.428], [1.552, 8.604, 6.771], [7.467, 10.424, 9.694], [4.237, 5.031, 10.007], [4.148, 9.952, 6.603], [9.861, 1.789, 14.542], [5.541, 8.929, 10.582], [2.979, 3.093, 6.673], [2.017, 4.74, 13.494], [3.766, 5.393, 8.495], [9.77, 1.144, 8.86], [4.413, 2.364, 6.904], [7.08, 2.241, 13.588], [8.202, 1.289, 9.264], [3.013, 4.544, 10.951], [1.189, 4.68, 8.255], [5.832, 3.13, 6.596], [9.846, 4.492, 12.673], [2.469, 7.542, 7.635], [9.342, 5.638, 5.707], [1.361, 8.221, 10.794], [3.547, 0.965, 12.212], [9.357, 4.074, 6.154], [6.7, 7.83, 8.62], [0.802, 9.751, 7.634], [1.108, 6.811, 9.976], [0.252, 5.694, 9.116], [4.373, 0.968, 6.056], [9.897, 6.681, 8.115], [2.63, 5.498, 6.172], [8.234, 8.368, 10.828], [3.447, 0.871, 9.057], [9.32, 6.507, 18.046], [0.867, 9.642, 10.088], [6.299, 2.216, 12.148], [0.488, 8.157, 12.158], [7.42, 2.819, 6.876], [1.883, 1.278, 8.874], [4.6, 4.745, 13.032], [0.444, 3.66, 6.066], [4.423, 2.023, 8.493], [1.805, 4.212, 6.798], [0.62, 0.262, 8.874], [6.928, 3.707, 14.29], [3.784, 10.035, 8.196], [9.432, 7.019, 6.575], [6.34, 7.835, 7.042], [4.689, 10.627, 12.942], [9.627, 5.096, 10.155], [7.022, 8.861, 9.906], [2.993, 8.227, 11.1], [8.34, 2.939, 5.468], [7.462, 1.465, 7.809], [4.924, 6.362, 10.656], [3.738, 0.778, 10.624], [3.173, 4.147, 12.554], [8.88, 5.114, 11.591], [4.561, 7.858, 11.285], [3.541, 6.37, 7.221], [8.438, 3.956, 7.552], [9.066, 4.636, 15.676], [2.795, 9.296, 5.898], [6.6, 3.206, 10.91], [5.598, 9.187, 6.478], [2.093, 9.106, 14.809], [0.24, 7.899, 6.032], [1.761, 0.053, 14.21], [8.114, 3.296, 22.05], [8.714, 3.066, 18.142], [3.316, 6.793, 19.84], [1.154, 2.982, 17.642], [8.113, 10.297, 22.051], [4.275, 1.542, 22.547], [4.389, 8.905, 16.686], [1.609, 6.792, 23.642], [8.157, 1.544, 24.007], [10.641, 6.794, 22.248], [10.64, 3.293, 22.25], [8.052, 3.445, 20.0], [2.904, 5.042, 24.018], [1.61, 3.292, 23.643], [6.834, 5.012, 17.037], [3.365, 0.352, 18.055], [9.519, 6.969, 14.592], [8.157, 5.044, 24.005], [6.864, 3.291, 23.637], [4.834, 6.576, 18.472], [9.527, 5.043, 22.535], [2.48, 3.49, 19.817], [5.511, 4.597, 18.536], [7.992, 10.015, 19.926], [0.463, 1.542, 24.063], [1.735, 5.373, 19.336], [1.174, 1.872, 19.923], [5.717, 1.541, 24.068], [1.311, 5.398, 16.148], [5.18, 7.631, 12.784], [1.61, 10.291, 23.643], [0.463, 5.043, 24.064], [2.863, 6.795, 22.061], [6.624, 6.537, 14.773], [0.826, 6.437, 17.72], [9.399, 4.982, 20.46], [4.988, 1.502, 18.572], [10.64, 10.292, 22.252], [8.991, 1.53, 20.316], [3.842, 1.546, 20.36], [5.388, 10.292, 22.255], [6.864, 6.791, 23.636], [2.904, 1.545, 24.02], [5.716, 8.541, 24.068], [2.42, 9.381, 16.773], [9.527, 1.542, 22.535], [6.193, 10.403, 18.832], [2.862, 3.296, 22.06], [8.114, 6.796, 22.05], [8.426, 6.735, 19.888], [4.097, 4.92, 20.389], [2.905, 8.544, 24.017], [4.276, 8.542, 22.546], [9.391, 8.551, 20.415], [8.079, 6.409, 16.063], [5.717, 5.042, 24.068], [8.156, 8.543, 24.005], [6.569, 1.211, 14.712], [5.716, 8.439, 18.074], [6.194, 5.841, 13.06], [0.462, 8.541, 24.065], [5.388, 3.292, 22.255], [0.574, 8.171, 16.753], [6.864, 10.291, 23.637], [9.528, 8.542, 22.535], [5.872, 2.592, 17.129], [6.171, 2.871, 19.636], [6.997, 8.18, 19.719], [5.388, 6.791, 22.254], [4.275, 5.042, 22.547], [2.862, 10.298, 22.061], [6.995, 5.271, 19.721], [9.139, 1.666, 16.008], [9.048, 8.202, 12.685], [0.118, 0.345, 14.299], [3.356, 2.528, 12.631], [2.336, 3.104, 15.926], [4.026, 8.581, 20.382], [10.272, 1.695, 18.337], [8.188, 6.41, 12.34], [8.96, 10.425, 18.284], [0.762, 0.164, 17.303], [7.582, 3.192, 16.266], [5.852, 9.631, 14.354], [0.49, 2.954, 14.679], [9.531, 9.596, 16.377], [2.513, 0.968, 15.344], [8.721, 2.0, 13.403], [7.862, 9.413, 13.628], [2.327, 10.418, 19.934], [3.772, 3.367, 18.318], [2.314, 7.789, 18.379], [10.659, 5.159, 14.395], [7.288, 8.143, 16.934]]}, "run_times": ["melt and quench of 2 cells with the learned potential PET-MAD, 64 runs (166 atoms): 2,964 to 5,564 s each on 4 vCPUs (AMD EPYC).", "r²SCAN relaxation, 128 runs (166 atoms): 110 to 725 s each on 16 vCPUs (AMD EPYC, Intel Xeon).", "HSE06 single point, 4 runs (166 atoms): 494 to 808 s each on 16 vCPUs (AMD EPYC, Intel Xeon)."]}